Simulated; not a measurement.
{"formula": "WS2", "space_group": "P6_3/mmc", "property": "a calculation that gave no result", "of": {"calculation": "a core-hole calculation", "settings": {"element": "W"}}, "method": {"name": "a core-hole calculation, for the crystal as relaxed in r²SCAN+rVV10", "program": "VASP 6.6.1"}, "notes": ["The remaining notes are on the crystal's structure and ground state.", "The gap in r²SCAN+rVV10 is typically 20 to 30% too narrow, by our tests."], "structure": {"cell": {"a": 3.17, "c": 12.492}, "sites": [["W", "2c", "1/3", "2/3", 0.25], ["S", "4f", "1/3", "2/3", 0.6249]], "relaxed_in": "r²SCAN+rVV10", "starting_structure": "a measured one from the Crystallography Open Database"}, "ground_state": {"method": "r²SCAN+rVV10", "program": "our DFT code", "energy_above_hull_meV_per_atom": 0, "magnetic_order": "none"}, "notes_on_the_results": {"notes": ["The electrons did not reach self-consistency."]}, "run_times": {"this_calculation": ["VASP, r²SCAN ground state with its core levels (6 atoms, 432 k-points): 19 s on 16 vCPUs (AMD EPYC).", "VASP, r²SCAN ΔSCF core-level binding energy from a ground state and a core-hole run, with its SCF unconverged (54 atoms, 18 k-points): 31 min on 16 vCPUs (AMD EPYC).", "Together these used 8.3 vCPU-hours."]}}